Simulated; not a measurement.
{"formula": "Mo(O2)F5", "space_group": "Immm", "property": "a calculation that gave no result", "of": {"calculation": "the phonons' Boltzmann equation", "settings": {"functional": "r2SCAN", "temperature": 300, "grain": 100}}, "method": {"name": "the phonons' Boltzmann equation, for the crystal as relaxed in r²SCAN+rVV10", "program": "dft"}, "notes": ["The remaining notes are on the crystal's structure and ground state.", "r²SCAN+rVV10 can give a metal moments that are too large, or that the real one lacks, and can choose the wrong order."], "caution": "Some of these results are doubtful; see the notes after them.", "structure": {"cell": {"a": 3.987, "b": 7.367, "c": 8.211}, "sites": [["Mo", "2a", 0, 0, 0], ["O", "4f", 0.3488, 0.5, 0], ["F", "2b", 0, 0.5, 0.5], ["F", "8l", 0, 0.1768, 0.1586]], "relaxed_in": "r²SCAN+rVV10", "starting_structure": "a calculated one from the Alexandria database"}, "ground_state": {"method": "r²SCAN+rVV10", "program": "dft", "energy_above_hull_meV_per_atom": 210, "magnetic_order": "ferromagnetic", "kind_of_order_is_decided_in_this_method": false}, "notes_on_the_results": {"notes": ["Those differ slightly, which adds to the error of any difference between the runs, and can by itself fail a check.", "The conductivity isn't settled, since the fitted force constants miss the harmonic forces by 13.2%, where the limit is 5%. That is a failure of the fit, which in a magnet or a metal can come of the electrons changing their state as the atoms move.", "The remaining notes are on the crystal's structure and ground state.", "The magnetic order is undecided, since the lowest states are too close to rank with confidence.", "The crystal's O₂ or O₃ groups have unpaired electrons, which r²SCAN+rVV10 spreads into a band. The superoxides of K, Rb and Cs are really insulators (Kováčik et al., 2012, arXiv:1206.1423), and this crystal may well be one too."]}, "run_times": {"this_calculation": ["Drawing of randomly displaced supercells: 1 s on 4 vCPUs (Intel Xeon).", "r²SCAN+rVV10 single point, 143 runs (spin-polarised): from 10 s (24 atoms, 45 k-points) to 2.8 min (40 atoms, 45 k-points) on 16 vCPUs, summing to 2.2 h.", "r²SCAN+rVV10 single point (40 atoms, 50 k-points, spin-polarised): 5.3 min on 16 vCPUs (Intel Xeon).", "phono3py, harmonic phonons, after a fit of force constants to given forces (8 atoms, 1,274 q-points): 22 s on 16 vCPUs (Intel Xeon).", "Together these used 37 vCPU-hours."]}}